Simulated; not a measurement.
{"property": "energy of a planar fault", "host": "ZnSe", "host_structure": "zinc-blende", "fault": "inclusion of four hexagonally stacked layers on (1 1 1)", "series": ["The inclusion of four hexagonally stacked layers on (1 1 1) in zinc-blende crystals", "Planar faults in zinc-blende ZnSe"], "definition": "The energy is the excess over the perfect crystal, for each unit of the fault's area. The energy is the whole inclusion's, with both its faces.", "method": "r²SCAN, with plane waves and PAW, in a periodic cell of 32 atoms with no vacuum, and one fault in its 52 Å. The stacking defines the structure, so none was searched for. The atoms and the cell relaxed along the normal, keeping the threefold symmetry. The plane waves faded out smoothly about a cutoff of 450 eV, with Gaussian smearing of 0.01 eV, and energies are taken to zero width. It was relaxed on 7×7×1 k-points, and its energy is on 12×12×1. The DFT code's search for lower electronic states ran on each final structure, and included magnetic ones. HSE06, PBEsol and LDA repeated it as single points on r²SCAN's structures, at 300, 300 and 300 eV. The structures were scaled by 0.994 for PBEsol and 0.983 for LDA, which brings the pure host to that functional's own volume. HSE06 took the coarser mesh, and its energies add r²SCAN's change from that to the finer one. TASK gave band edges alone. There is no spin–orbit coupling, and no vibration or temperature. Neighbours are listed out to 2.99 Å, or to 1.22 times the nearest one's distance if that is more.", "known_errors": "Against measured intrinsic, I2 and single Shockley faults in 20 semiconductors, the median error was 10% (6 mJ/m²) in r²SCAN, 11% in HSE06, 18% in PBEsol and 29% in LDA. r²SCAN missed by a factor of 1.7 to 4.6 in ZnO, where it was low, and in GaN, InN, BeO, ZnS and ZnSe, where it was high. Other stackings' energies weren't checked. Cells half as long again moved 14 faults' energies by 1.2 mJ/m² (0.5%) on average, and at most by 9 (2.5%).", "fault_energy_mJ_per_m2": {"r2SCAN": 38.4, "HSE06": 26.9, "PBEsol": 39.8, "LDA": 46.7}, "agreement": "The methods agree on the sign. They span 19.8, or 52% of their mean size.", "band_edges": {"about": "These are one-electron levels of the repeated cell, with no exciton. Each shift is from the perfect crystal's edge, aligned by the atoms' potentials midway between faults, and a narrowing over the gap means that the bands overlap. r²SCAN looked for the edges at the crystal's valleys and along lines of the plane's zone, and the other functionals took its best k-points, which are in the cell's first two reciprocal vectors. A share is a level's within 7 Å of a fault's middle, where 31% of the atoms lie. A level that the fault binds weakly or repels depends on the faults' spacing, and on the field that their steps of potential leave between them. A shift away from the gap comes from the repetition, and a lone fault has none. Against 12 measured falls of an exciton's energy at stacking faults, HSE06's narrowing had a median error of 23% (0.03 eV). It was within 15% for six of seven faults in 4H-SiC and 78% too large for the (4,1) fault, and 31 to 52% too small in GaN, ZnO and GaAs. Other boundaries' levels weren't checked. Cells half as long again moved five narrowings by 0.02 eV (14%) on average, and more than doubled 3C-SiC's, which is polar.", "HSE06": {"perfect_gap_eV": 2.42, "narrowing_eV": -0.002, "last_filled_level": {"shift_eV": 0.013, "share_near_a_fault": 0.56, "k_in_the_plane": [0.0, 0.0]}, "first_empty_level": {"shift_eV": 0.015, "share_near_a_fault": 0.26, "k_in_the_plane": [0.0, 0.0]}}, "r2SCAN": {"perfect_gap_eV": 1.875, "narrowing_eV": -0.005, "last_filled_level": {"shift_eV": 0.01, "share_near_a_fault": 0.52, "k_in_the_plane": [0.0, 0.0]}, "first_empty_level": {"shift_eV": 0.016, "share_near_a_fault": 0.26, "k_in_the_plane": [0.0, 0.0]}}, "TASK": {"perfect_gap_eV": 2.937, "narrowing_eV": -0.007, "last_filled_level": {"shift_eV": 0.011, "share_near_a_fault": 0.49, "k_in_the_plane": [0.0, 0.0]}, "first_empty_level": {"shift_eV": 0.018, "share_near_a_fault": 0.23, "k_in_the_plane": [0.0, 0.0]}}, "agreement_on_the_narrowing": "Every method is within 0.01 of zero."}, "rise_in_an_electron's_potential_energy_across_the_fault_towards_the_cation_face_eV": {"r2SCAN": 0.025, "HSE06": 0.034, "PBEsol": 0.016, "LDA": 0.001}, "at_the_fault_r2SCAN": {"energy_for_each_cell_of_the_plane_meV": 33.3, "area_of_that_cell_ang2": 13.9, "on_the_coarser_mesh_mJ_per_m2": 38.2, "expansion_along_the_normal_ang": 0.047, "before_relaxing_mJ_per_m2": 39.4, "layers_by_cubic_or_hexagonal_stacking": "cccccchhhhcccccc", "nearest_inequivalent_atoms": [{"element": "Se", "height_ang": -3.7, "stacking": "hexagonal", "neighbours_ang": "4 Zn at 2.457", "bader_charge_e": -0.84}, {"element": "Zn", "height_ang": -2.87, "stacking": "hexagonal", "neighbours_ang": "4 Se at 2.457", "bader_charge_e": 0.84}, {"element": "Se", "height_ang": -0.41, "stacking": "hexagonal", "neighbours_ang": "4 Zn at 2.457", "bader_charge_e": -0.84}, {"element": "Zn", "height_ang": 0.41, "stacking": "hexagonal", "neighbours_ang": "4 Se at 2.457", "bader_charge_e": 0.84}, {"element": "Se", "height_ang": 2.87, "stacking": "hexagonal", "neighbours_ang": "4 Zn at 2.457", "bader_charge_e": -0.84}, {"element": "Zn", "height_ang": 3.7, "stacking": "hexagonal", "neighbours_ang": "4 Se at 2.457", "bader_charge_e": 0.84}]}, "perfect_crystal_r2SCAN": {"space_group": "F-43m (216)", "unstrained_cell_to_which_the_indices_refer": {"a_ang": 5.667, "b_ang": 5.667, "c_ang": 5.667, "alpha": 90.0, "beta": 90.0, "gamma": 90.0}, "bulk_modulus_at_fixed_shape_and_sites_GPa": 65, "unstrained_gap_eV": 1.88, "atoms": [{"element": "Se", "neighbours_ang": "4 Zn at 2.454", "bader_charge_e": -0.84}, {"element": "Zn", "neighbours_ang": "4 Se at 2.454", "bader_charge_e": 0.84}]}, "structure_r2SCAN": {"space_group": "P3m1 (156)", "cell_ang": [[4.007, 0.0, 0.0], [2.003, 3.47, 0.0], [0.0, 0.0, 52.393]], "atoms_ang": ["Zn 0.000 0.000 -0.024", "Se 0.000 0.000 2.430", "Zn 4.007 2.313 3.248", "Se 4.007 2.313 5.701", "Zn 2.003 1.157 6.519", "Se 2.003 1.157 8.973", "Zn 0.000 0.000 9.791", "Se 0.000 0.000 12.245", "Zn 4.007 2.313 13.063", "Se 4.007 2.313 15.516", "Zn 2.003 1.157 16.334", "Se 2.003 1.157 18.788", "Zn 0.000 0.000 19.611", "Se 0.000 0.000 22.070", "Zn 2.003 1.157 22.895", "Se 2.003 1.157 25.353", "Zn 0.000 0.000 26.178", "Se 0.000 0.000 28.636", "Zn 2.003 1.157 29.461", "Se 2.003 1.157 31.920", "Zn 0.000 0.000 32.740", "Se 0.000 0.000 35.193", "Zn 4.007 2.313 36.011", "Se 4.007 2.313 38.464", "Zn 2.003 1.157 39.282", "Se 2.003 1.157 41.736", "Zn 0.000 0.000 42.554", "Se 0.000 0.000 45.008", "Zn 4.007 2.313 45.826", "Se 4.007 2.313 48.279", "Zn 2.003 1.157 49.097", "Se 2.003 1.157 51.551"]}, "run_times": ["r²SCAN relaxation of the perfect crystal, in the DFT code (2 atoms): 9 s on 8 vCPUs (AMD EPYC).", "r²SCAN relaxation of a fault, with single points of it and of the perfect crystal, in the DFT code (32 atoms): 472 s on 16 vCPUs (Intel Xeon 6975P-C).", "HSE06 single points on r²SCAN's structures, in the DFT code (32 atoms): 1,070 s on 16 vCPUs (Intel Xeon).", "PBEsol search for the perfect crystal's volume, in the DFT code (2 atoms): 4 s on 8 vCPUs (AMD EPYC).", "PBEsol single points on r²SCAN's structures, in the DFT code (32 atoms): 194 s on 16 vCPUs (Intel Xeon).", "LDA search for the perfect crystal's volume, in the DFT code (2 atoms): 4 s on 8 vCPUs (AMD EPYC).", "LDA single points on r²SCAN's structures, in the DFT code (32 atoms): 300 s on 16 vCPUs (Intel Xeon).", "TASK single points on r²SCAN's structures, in the DFT code (32 atoms): 784 s on 16 vCPUs (Intel Xeon Platinum 8259CL)."]}